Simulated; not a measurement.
{"formula": "Sr2CuRhO5", "space_group": "Cmc2_1", "property": "effective masses", "method": {"name": "r²SCAN without spin–orbit coupling or phonons, as the bare bands' conductivity masses, averaged over each edge's carriers at 300 K", "program": "The DFT code and BoltzTraP2 26.3.1", "known_error": "Our tests don't cover masses that fail their checks, or that are from a gap under 0.1 eV."}, "notes": ["The remaining notes are on the crystal's structure and ground state.", "r²SCAN binds monovalent Cu in oxides too weakly against divalent Cu and the metal, by about 0.1 eV for each Cu atom in our test against measurement. So it makes Cu₂O unstable against CuO and Cu, though the real one is stable.", "r²SCAN can choose the wrong magnetic order, or give one to a crystal that really has none."], "caution": "Some of these results are doubtful; see the notes after them.", "values": {"electron_mass_mₑ": null, "hole_mass_mₑ": null}, "structure": {"cell": {"a": 3.322, "b": 14.542, "c": 9.626}, "sites": [["Sr", "4a", 0, 0.1221, 0], ["Sr", "4a", 0, 0.1254, 0.3988], ["Cu", "4a", 0, 0.4616, 0.2291], ["Rh", "4a", 0, 0.2124, 0.6943], ["O", "4a", 0, 0.0725, 0.6745], ["O", "4a", 0, 0.2894, 0.0644], ["O", "4a", 0, 0.293, 0.3238], ["O", "4a", 0, 0.3476, 0.6968], ["O", "4a", 0, 0.4958, 0.4152]], "relaxed_in": "r²SCAN", "starting_structure": "a calculated one from the Alexandria database"}, "ground_state": {"method": "r²SCAN", "program": "dft", "energy_above_hull_meV_per_atom": 87, "magnetic_order": "antiferromagnetic"}, "notes_on_the_results": {"notes": ["Carrier masses, by BoltzTraP2 on the DFT code's bands in r²SCAN without spin–orbit coupling, whose gap is 0.06 eV. They are averaged over the carriers in all of a band edge's valleys at 300 K, with one relaxation time, and over magnetic domains. The figures in these notes are only a guide, and aren't given as values.", "Electrons: 2.88 mₑ along a, 4.76 along c and 12.2 along b, with a harmonic mean of 4.69. Their density-of-states mass, with all bands and valleys, is 5.42 mₑ. At the edge's own wavevector, the next band of its spin lies 0.17 eV higher. Among the states within 0.1 eV of the edge, that vertical distance falls to zero.", "Holes: 0.96 mₑ along a, 12.2 along c and 18.4 along b, with a harmonic mean of 2.56. Their density-of-states mass, with all bands and valleys, is 5.45 mₑ. At the edge's own wavevector, the next band of its spin lies 0.10 eV lower. Among the states within 0.1 eV of the edge, that vertical distance falls to zero.", "The magnetic cell is twice as large as the crystal's primitive cell. That folds the bands, so the next band can be the same one, brought from another wavevector.", "With a gap under 0.1 eV the masses are unsure, since a slight error in the levels could close it, or change a light mass greatly.", "The remaining notes are on the crystal's structure and ground state.", "In its magnetic order, a distortion strains the crystal by up to 0.2% and shifts atoms by up to 0.04 Å, which is averaged out in the structure that is given.", "Without a U, the gap in r²SCAN of a compound with moments on an open d shell can be several times too narrow.", "The ground state leaves out spin–orbit coupling, which is strong on Rh, and can change or remove the moments, and with them the order and any gap."]}, "run_times": {"this_property": ["r²SCAN single point with band energies, 8 runs (36 atoms, 240 k-points, spin-polarised): from 2.3 min (bands at 2 k-points) to 7.2 min (bands at 272 k-points) on 16 vCPUs (AMD EPYC), summing to 38 min.", "BoltzTraP2, band interpolation and Boltzmann transport (36 atoms, 14 bands, 534 irreducible k-points): 5 s on 4 vCPUs (Intel Xeon).", "Together these used 10 vCPU-hours."]}}